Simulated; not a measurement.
{"formula": "Sr3(BO3)As", "space_group": "P6_3/mmc", "property": "dielectric response", "method": {"name": "r²SCAN perturbation theory, at 0 K", "program": "dft", "known_error": "In our tests against measurements, in r²SCAN, electronic permittivities of main-group and closed-shell compounds were typically 4% too high (65 crystals), and static ones under 20 were 4% off (85, mostly measured at room temperature)."}, "notes": ["The indices and the reflectance, at normal incidence, hold well below the gap and above the vibrations, and the polarisability is by Clausius and Mossotti's relation. A single permittivity is a mean over directions, and the single index and the reflectance follow from the mean electronic permittivity. The principal indices are listed lowest first, and the birefringence is their spread.", "Tensors have x along a and y in the plane of a and b, and a Born tensor is that of the atom at its site's listed position, with a row for each direction of the field. An element's sites are numbered in the structure's order.", "The listed frequencies are harmonic, at Γ and transverse, with each degenerate set given once. Stability away from Γ wasn't calculated.", "The remaining notes are on the crystal's structure and ground state.", "The gap in r²SCAN is typically 20 to 30% too narrow, by our tests."], "values": {"static_permittivity": 11.5, "electronic_permittivity": 4.55, "ionic_permittivity": 6.95, "refractive_index": 2.13, "principal_refractive_indices": [2.073, 2.161, 2.161], "birefringence": 0.088, "reflectance_below_the_gap": 0.131, "electronic_polarisability_Å3_per_formula_unit": 20.3, "static_permittivity_tensor": [[12.0, 0, 0], [0, 12.0, 0], [0, 0, 10.4]], "electronic_permittivity_tensor": [[4.67, 0, 0], [0, 4.67, 0], [0, 0, 4.3]], "born_charges_e": [{"site": "Sr1", "mean": 2.38, "tensor": [[2.24, 0, 0], [0, 2.24, 0], [0, 0, 2.65]]}, {"site": "Sr2", "mean": 2.31, "tensor": [[2.3, 0, 0], [0, 2.3, 0], [0, 0, 2.31]]}, {"site": "B", "mean": 2.28, "tensor": [[3.12, 0, 0], [0, 3.12, 0], [0, 0, 0.61]]}, {"site": "As", "mean": -2.62, "tensor": [[-2.71, 0, 0], [0, -2.71, 0], [0, 0, -2.44]]}, {"site": "O", "mean": -2.22, "tensor": [[-2.08, 0, 0], [0, -2.76, 0], [0, 0, -1.82]]}], "infrared_active_frequencies_cm-1": [110, 125, 144, 146, 216, 239, 591, 732, 1247], "permittivity_that_each_adds": [2.09, 0.06, 1.19, 0.4, 2.16, 0.74, 0.03, 0.06, 0.21], "other_optical_frequencies_cm-1": [62, 77, 86, 117, 122, 131, 137, 150, 179, 187, 192, 192, 217, 219, 221, 308, 592, 748, 944, 945, 1248], "highest_polar_longitudinal_frequency_cm-1": 1291}, "structure": {"cell": {"a": 5.282, "c": 12.999}, "sites": [["Sr", "2b", 0, 0, 0.25], ["Sr", "4f", "1/3", "2/3", 0.6037], ["B", "2c", "1/3", "2/3", 0.25], ["As", "2a", 0, 0, 0], ["O", "6h", 0.4841, 0.9682, 0.25]], "relaxed_in": "r²SCAN", "starting_structure": "a calculated one, made by putting other elements into a structure from the Materials Project or the Crystallography Open Database and relaxing it with the learned potential PET-OMat"}, "ground_state": {"method": "r²SCAN", "program": "dft", "energy_above_hull_meV_per_atom": 0, "magnetic_order": "none"}, "notes_on_the_results": {"notes": ["Of the 6.95 that the ions add to the mean permittivity, 2.16 comes from the vibration at 216 cm⁻¹ (kinetic energy 68% O, 20% Sr and 12% B), 2.09 from that at 110 cm⁻¹ (79% As and 18% Sr) and 1.19 from that at 144 cm⁻¹ (64% As and 36% Sr). The polar vibrations' mean frequency, weighted by what each adds and taken over inverse squares, is 149 cm⁻¹.", "The lowest optical vibration's kinetic energy is 81% Sr and 16% O, and the highest one's 76% B and 24% O.", "The structure's symmetry forbids piezoelectricity."]}, "run_times": {"this_property": ["r²SCAN DFPT Γ-point phonons, permittivity and Born charges with their ground state (16 atoms, 75 k-points, further k-points of its own for the field's response): 41 s on 16 vCPUs (AMD EPYC)."]}}